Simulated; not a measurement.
{"formula": "RhPdAs", "space_group": "F-43m", "property": "relaxed structure and formation energy", "method": {"name": "r²SCAN", "program": "dft", "known_error": "On compounds other than oxides and halides in our tests, it missed measured formation enthalpies by 0.06 eV per atom and volumes by 1.6% on average. Its competing phases and elements may have used any of our builds. Put on one zero, their energies agreed within 0.13 meV per atom in nine of ten, but about one magnetic run in fifty ended in another state."}, "notes": ["A learned potential took the relaxation's first steps, and DFT finished it. No distortion of lower symmetry was looked for, except any that an order of spins or orbitals brings, so the crystal may be unstable against one.", "The hull is built from a list of measured and predicted phases of these elements, in the same method. Most of those were relaxed by a learned potential and then loosely by DFT, which in a few left the potential's cell as it was.", "In our tests the cohesive energies of 22 transition metals missed by 0.4 eV per atom on average, and a compound carries its elements' errors in proportion.", "The states at the Fermi level are averaged over about 0.1 eV.", "The formation energy is relative to fcc Rh, fcc Pd (ferromagnetic in r²SCAN, unlike the real metal; the moments lower that metal by about 10 meV per Pd atom) and black As (not its usual form)."], "structure": {"cell": {"a": 5.772}, "sites": [["Rh", "4a", 0, 0, 0], ["Pd", "4b", 0.5, 0.5, 0.5], ["As", "4c", 0.25, 0.25, 0.25]], "relaxed_in": "r²SCAN", "before_relaxation": {"source": "a calculated one from the Alexandria database", "space_group": "F-43m", "cell": {"a": 5.823}, "sites": [["Rh", "4a", 0, 0, 0], ["Pd", "4b", 0.5, 0.5, 0.5], ["As", "4c", 0.25, 0.25, 0.25]]}}, "values": {"formation_energy_eV_per_atom": -0.408, "energy_above_hull_meV_per_atom": 85, "cohesive_energy_eV_per_atom": 4.55, "band_gap_eV": 0.0, "states_at_fermi_level_per_eV_per_atom": 0.6, "unenhanced_sommerfeld_coefficient_mJ_per_K2_per_mol_of_atoms": 1.42, "density_g_per_cm3": 9.82, "volume_Å3_per_atom": 16.02, "magnetic_order": "none", "dimensions_of_bonding": 3, "is_polar": false, "nearest_neighbours_Å": {"Pd–As": 2.5, "Rh–As": 2.5}, "neighbours": {"Rh": "4 As at 2.50 Å and 6 Pd at 2.89 Å [RhAs₄ tetrahedron]", "Pd": "4 As at 2.50 Å and 6 Rh at 2.89 Å [PdAs₄ tetrahedron]", "As": "4 Rh at 2.50 Å and 4 Pd at 2.50 Å [AsRh₄Pd₄ cube]"}, "lowest_mixture_of_other_formulas": [{"formula": "Pd3As", "space_group": "I-4", "share_of_atoms": 0.444, "formation_energy_eV_per_atom": -0.368, "structure_is_from": "the Materials Project"}, {"formula": "Rh2As", "space_group": "Fm-3m", "share_of_atoms": 0.444, "formation_energy_eV_per_atom": -0.525, "structure_is_from": "the Materials Project"}, {"formula": "RhAs2", "space_group": "P2_1/c", "share_of_atoms": 0.111, "formation_energy_eV_per_atom": -0.568, "structure_is_from": "the Materials Project"}], "energy_above_that_mixture_meV_per_atom": 52}, "notes_on_the_results": {"notes": ["Through its 4 As, Rh shares edges with 6 Pd, and corners with 12 Rh (Rh–As–Rh 109°) and 4 Pd. Through its 4 As, Pd shares edges with 6 Rh, and corners with 4 Rh and 12 Pd (Pd–As–Pd 109°).", "The crystal lies 85 meV per atom above another structure of this formula, one from our own calculations in space group Pnma. That structure has a formation energy of −0.493 eV per atom and 15.0 Å³ per atom, and is listed with 12 atoms in its primitive cell. On its own mesh of k-points, that structure's gap is zero in r²SCAN.", "No lower state came from starting with parallel or opposed spins."]}, "run_times": {"relaxation_and_ground_state": ["The learned potential PET-MAD, first guess at the structure, which DFT may not use (3 atoms): 13 s on 4 vCPUs (AMD EPYC).", "r²SCAN single point, 8 runs: from 5 s (3 atoms, 9×9×9 k-mesh, light settings) to 25 s (6 atoms, 432 k-points, spin-polarised, light settings) on 4 vCPUs (Intel Xeon), summing to 86 s.", "r²SCAN relaxation, 2 runs (3 atoms): 8 s (9×9×9 k-mesh, 4 steps) and 17 s (16×16×16 k-mesh, 3 steps) on 4 vCPUs (Intel Xeon).", "r²SCAN single point with band energies (3 atoms, 1,024 k-points, bands at 145 k-points): 13 s on 4 vCPUs (Intel Xeon).", "Together these used 9.1 vCPU-minutes."]}}